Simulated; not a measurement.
{"formula": "AgBi2InS5", "space_group": "Cmc2_1", "property": "point defect", "of": {"defect": "Ag vacancy"}, "method": {"name": "DD-RSH-CAM supercell at one k-point, with the atoms held where r²SCAN left them after a search in PBEsol, and corrected for its size", "program": "VASP 6.6.1, with our DFT code for the band gap and the permittivities, and pydefect 0.10.1 for the correction"}, "notes": ["Charges from +1 to −1 were calculated, in a supercell of 54 atoms whose images lie 10.6 Å apart. There, at one mean-value k-point, away from Γ, VASP relaxed eight defect structures with PBEsol, and then, with r²SCAN, the best at each charge that the defect held. A relaxation stops, often at its first step in the second functional, once it is predicted to gain under 4 meV more in the first or 8 meV in the second, and that gain is counted. One that runs out of steps may have up to 50 meV left. The size correction (after Kumagai and Oba) uses a static permittivity of 16 to 84 by axis.", "The remaining notes are on the crystal's structure and ground state.", "r²SCAN puts Cu's and Ag's filled d levels too high, so such a compound's gap is typically 0.6 to 1.1 eV too narrow, and can close.", "With spin–orbit coupling a gap in r²SCAN is usually too narrow, so it needn't be nearer the real one than the gap without."], "caution": "Some of these results are doubtful; see the notes after them.", "values": {"host_band_gap_eV": 2.04, "stable_charges": null, "transition_levels": [{"charges": "+1/-1", "above_valence_band_eV": null, "below_conduction_band_eV": null}]}, "structure": {"cell": {"a": 3.923, "b": 17.691, "c": 12.714}, "sites": [["Ag", "4a", 0, 0.0124, 0], ["Bi", "4a", 0, 0.347, 0.2778], ["Bi", "4a", 0, 0.4047, 0.7338], ["In", "4a", 0, 0.2937, 0.9828], ["S", "4a", 0, 0.0033, 0.6972], ["S", "4a", 0, 0.1453, 0.924], ["S", "4a", 0, 0.2064, 0.329], ["S", "4a", 0, 0.2192, 0.6136], ["S", "4a", 0, 0.4347, 0.9328]], "relaxed_in": "r²SCAN", "starting_structure": "a calculated one from the Alexandria database"}, "ground_state": {"method": "r²SCAN", "program": "our DFT code", "energy_above_hull_meV_per_atom": 46, "magnetic_order": "none"}, "notes_on_the_results": {"notes": ["VASP then ran DD-RSH-CAM on two of the defect's structures and on the perfect cell, with the atoms held. Those are the states that were stable in r²SCAN or might become so, and the hybrid hasn't tested any other charge. The valence-band top is the perfect cell's highest level, moved by r²SCAN's step from its k-point to the true top, and the gap of 2.0 eV is DD-RSH-CAM's by our DFT code. These values leave out spin–orbit coupling, which narrows the ground state's gap by 0.33 eV. DD-RSH-CAM's share of exact exchange falls from 100% at short range to 11% at long range, which is the inverse of the crystal's electronic permittivity, and is half way between at 0.4 Å.", "As the Fermi level rises through the gap, the defect's charge seems to go from +1 to −1. (+1/−1) isn't settled: at a charge of 0, the search for a trapped hole found only one that has at most a quarter of its orbital on any one atom, and whose depth this method can't give. Whatever that state's energy, the charges +1 and −1 cross 0.43 eV above the valence-band top and 1.61 eV below the conduction-band bottom, so the acceptor level is at least that deep. The charge of +1 may not be stable at all, since the state at a charge of 0 may lie lower.", "Counting from the valence-band top, the study from r²SCAN's energies, in HSE06's gap of 1.9 eV, has (+1/−1) unsettled at 0.25 eV. Not all of that study's levels are settled.", "At a charge of −1, its 4 nearest S (at first 2.54 Å away) move about 0.1 Å inwards. At a charge of +1, its 4 nearest S (at first 2.54 Å away) move by up to 0.2 Å outwards and 0.6 Å inwards, and two S have formed a bond of 2.08 Å."], "on_the_method": {"known_error": "This sort of defect wasn't checked systematically, but donors' levels deeper than 0.1 eV were 0.4 eV from measured ones on average, and anion vacancies' 0.2 eV."}}, "run_times": {"this_property": ["Our DFT code, r²SCAN DFPT permittivity and Born charges with their ground state (18 atoms, 81 k-points, further k-points of its own for the field's response): 50 s on 16 vCPUs (AMD EPYC).", "Our DFT code, RPA@r²SCAN dielectric matrix at one q-point with its ground state (18 atoms, 3 k-points, 1,841 empty bands, 150 eV screening cutoff): 3.1 min on 16 vCPUs (Intel Xeon).", "Our DFT code, DD-RSH-CAM single point (18 atoms, 60 k-points): 3.8 min on 32 vCPUs (Intel Xeon).", "Our DFT code, DD-RSH-CAM's screened stand-in single point with band energies (18 atoms, 60 k-points, bands at 3 k-points): 4.3 min on 32 vCPUs (Intel Xeon).", "Our DFT code, r²SCAN single point (18 atoms, 24 k-points): 15 s on 4 vCPUs (AMD EPYC).", "Our DFT code, HSE06 single point with band energies (18 atoms, 60 k-points, bands at 3 k-points): 4.1 min on 32 vCPUs (Intel Xeon).", "Our DFT code, r²SCAN single point with band energies (18 atoms, 81 k-points, bands at 4 k-points): 27 s on 4 vCPUs (AMD EPYC).", "Our DFT code, r²SCAN DFPT Γ-point phonons, permittivity and Born charges with their ground state (18 atoms, 81 k-points, further k-points of its own for the field's response): 2.9 min on 16 vCPUs (AMD EPYC).", "Our DFT code, r²SCAN DFPT Γ-point phonons with their ground state (18 atoms, 240 k-points): 4.5 min on 16 vCPUs (AMD EPYC).", "pydefect, finite-size charge corrections, 14 runs: 2 to 6 s each on 4 vCPUs, summing to 41 s.", "Its runs, timed or not, include those on the perfect crystal, and the semilocal search for the defect's structures."]}}